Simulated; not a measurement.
{"formula": "CaMgO2", "space_group": "Pmmn", "property": "band gap", "method": {"name": "HSE06, without phonons or spin–orbit coupling, but for the values that name the coupling", "program": "dft", "known_error": "In our tests on four oxides of alkali or alkaline-earth metals to which it gave over 4 eV, HSE06 was 1.0 to 1.7 eV narrower than the measured band gap."}, "notes": ["In hindsight, the tests on four oxides probably overstate HSE06's error by about a fifth, since for Li₂O and CaO they set its indirect gap against a measured one that is probably direct. With its direct gaps for those two, HSE06 is about 0.8 to 1.35 eV too narrow."], "values": {"band_gap_eV": 5.95, "gap_type": "direct", "valence_top_at": "Γ", "conduction_bottom_at": "Γ", "least_direct_gap_eV": 5.95, "band_gap_with_spin_orbit_eV": 5.95}, "structure": {"origin_choice": 2, "cell": {"a": 3.148, "b": 4.598, "c": 6.398}, "sites": [["Ca", "2a", 0.25, 0.25, 0.1347], ["Mg", "2a", 0.25, 0.25, 0.6162], ["O", "2b", 0.25, 0.75, 0.147], ["O", "2b", 0.25, 0.75, 0.6022]], "relaxed_in": "r²SCAN", "starting_structure": "a calculated one from the Open Quantum Materials Database"}, "ground_state": {"method": "r²SCAN", "program": "dft", "energy_above_hull_meV_per_atom": 95, "band_gap_eV": 5.08, "magnetic_order": "none"}, "notes_on_the_results": {"notes": ["Spin–orbit coupling doesn't change the gap in r²SCAN on this structure, and so is taken not to change HSE06's."]}, "run_times": {"this_property": ["HSE06 single point with band energies (8 atoms, 72 k-points, bands at 3 k-points): 7 s on 16 vCPUs (AMD EPYC).", "r²SCAN+SOC single point with band energies (8 atoms, 96 k-points, with a search for the band edges over many further k-points): 12 s on 16 vCPUs (Intel Xeon).", "Together these used 5.1 vCPU-minutes.", "Of these, the runs added for a study of the band edges with spin–orbit coupling (methods run: r²SCAN+SOC) used 3.2 vCPU-minutes.", "A calculation may also rest on runs that weren't added for it."]}}